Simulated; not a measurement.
{"material": "amorphous SiO₂/largely crystalline HfO₂ with an oxide layer of 50% C and 50% Gd", "family": "dipole layers between amorphous silica and largely crystalline hafnia", "design": {"dopant": "Gd", "codopant": "C", "share": 50}, "added_cations_1e14_per_cm2": {"C": 3.63, "Gd": 3.63}, "method": "Learned potentials made this structure. NEP89 quenched the two films, and PET-MAD relaxed them, and then, with every mass set to 25 u, melted the middle of the stack at 5000 K, held it at 3200 K for 4.5 ps, cooled it to 1400 K in 9 ps and then to 100 K, and relaxed it. r²SCAN in VASP at 420 eV (PAW, Γ point, dipole correction) then relaxed it for up to 12 steps, towards 0.12 eV/Å. Atoms tagged 0 stayed where the potentials put them, and those tagged 2 moved as one body. A threshold shift is the vacuum step of a blank, which is the same stack with a layer of HfO₂, less this stack's. The learned potential is poor for open 4f shells, so it melted Y in place of Gd, and only the DFT relaxation tells the two apart. There Gd is trivalent, with its 4f electrons held in the core, so their levels are left out of the gap. In trials with C alone, no chain of bonds joined the silica to the hafnia in 12 of 16 cells. The shift of such a cell is that of two separate faces with the oxide between them, and not of a bonded gate stack. About half of the carbon was free CO₂. Our DFT code has no PAW file of Eu, Gd or Yb with 4f in the core, so VASP calculated these cells. The undoped ones are our DFT code's.", "check_against_measurements": "This method missed its check: for six elements, differences between mean shifts were 0.32 V off, where 0.25 was allowed and predicting no change gives 0.44. That supports a large change's direction, and not its size. The other quantities are unchecked. No measured shift was compared for C. Measured with Gd alone, in other stacks: about −0.35 V from a cap of unknown dose, though +0.11 V without the gate's silicon overlayer (Caraveo-Frescas et al., Applied Physics Letters, 2012).", "limits": "There is no silicon channel, gate metal or fixed charge, and the layer was put at the interface by hand. The potentials have no explicit long-range electrostatics. PET-MAD's energies favour large dipoles more than r²SCAN's do, so it probably exaggerates differences between layers. The slab's free faces can set its gap. The melt's height is fixed by an assumed volume for each oxide, which the added thickness mostly repeats.", "note": "This is one small glass. Its step scatters from glass to glass by 0.6 to 1.2 V, depending on the layer, so only the mean of many is a prediction. A state's shares are of its weight inside VASP's PAW spheres, and another division would give other shares.", "zero_of_the_shifts": "The blank only adds HfO₂ to HfO₂, which should shift nothing, yet its vacuum step lies 0.26 ± 0.05 V from that of the stack with no layer, for an unknown cause. So the zero of these shifts is unsure by about that much, and those from the blank were mostly more negative than the measured ones.", "threshold_shift_of_all_cells_V": {"mean": -0.53, "standard_error": 0.09, "cells": 125, "mean_from_the_stack_with_no_layer": -0.276}, "r2SCAN": {"vacuum_step_hafnia_less_silica_eV": -1.074, "slab_gap_eV": 4.203, "highest_filled_state_shares": {"O": 0.9, "Si": 0.0, "Hf": 0.04, "Gd": 0.06, "C": 0.0}, "lowest_empty_state_shares": {"O": 0.15, "Si": 0.0, "Hf": 0.85, "Gd": 0.0, "C": 0.0}, "threshold_shift_V": -0.387, "largest_force_left_eV_per_angstrom": 0.464, "dopants": {"C": {"effective_coordination_number": 2.25, "oxygen_bond_angstrom": 1.199, "share_of_its_oxygens_on_Si": 0.0, "share_of_its_oxygens_on_Hf": 0.22}, "Gd": {"effective_coordination_number": 5.19, "oxygen_bond_angstrom": 2.271, "share_of_its_oxygens_on_Si": 0.12, "share_of_its_oxygens_on_Hf": 0.76}}, "Si_O_Si_bridges": 46, "oxygens_on_one_Si": 4, "O_O_bonds": 0}, "structure_from_the_learned_potentials": {"cell_angstrom": [10.5, 10.5, 30.0], "elements": "O Si O O O O O O O O O O O Si Si Si O O Si Si O O O O Si Si O Si Si O Si O Si O O O O Si O Si Si O O O Si O O O O O Si O O O O O O O Si O Si O Si O O Si Si Si Si O O O Hf O O Hf Hf O O O O O O O O O O O O Hf O O O Hf O Hf O O O O O O Hf O Hf O O Hf Hf Hf O O Hf O O O Hf Hf O O O O Hf O Hf Hf O Hf O Hf O Hf O O Hf Hf O O O Hf O O O Hf Gd O C O O O C O O O Gd O O C O O O O Gd O Gd C", "tags": "0110011100010000110011011111000110010011100000101001011000011110001100111112112222211121222111121121222111221121222211221121212211222112221112121111111111111111111111", "positions_angstrom": [[9.02, 7.674, 6.161], [7.386, 7.802, 13.113], [3.13, 7.376, 10.757], [6.569, 7.898, 8.771], [5.704, 0.952, 7.813], [2.582, 9.02, 12.647], [6.764, 6.378, 12.707], [2.692, 1.554, 9.984], [7.184, 9.766, 6.223], [5.627, 4.313, 5.595], [6.888, 3.154, 7.48], [0.993, 2.858, 11.276], [9.786, 10.264, 6.121], [10.114, 6.482, 6.499], [3.222, 9.884, 6.441], [6.782, 3.162, 5.852], [9.05, 7.702, 12.949], [1.821, 0.909, 12.661], [4.653, 4.762, 6.861], [9.652, 3.538, 6.136], [5.614, 5.989, 10.434], [0.504, 7.292, 10.769], [3.261, 10.345, 7.993], [5.571, 2.625, 9.878], [5.625, 5.483, 11.976], [1.864, 6.727, 9.986], [2.025, 9.646, 10.113], [9.874, 8.165, 11.56], [9.175, 4.836, 8.758], [6.327, 1.685, 5.361], [5.993, 0.391, 6.289], [6.965, 10.17, 10.069], [1.286, 9.907, 13.085], [0.166, 2.249, 5.994], [3.303, 5.57, 6.436], [0.903, 5.011, 12.606], [5.41, 5.811, 7.827], [2.508, 6.942, 6.853], [4.545, 9.636, 10.976], [5.283, 2.581, 11.477], [7.702, 8.889, 9.418], [2.224, 7.022, 8.446], [3.272, 8.268, 6.361], [9.987, 6.098, 8.091], [8.67, 9.215, 6.652], [1.891, 0.118, 5.82], [8.602, 8.193, 10.56], [4.352, 3.371, 7.697], [5.889, 1.156, 11.986], [10.084, 5.055, 5.689], [0.534, 0.724, 6.524], [9.783, 4.52, 10.247], [1.067, 7.062, 6.142], [0.026, 9.557, 12.078], [6.024, 3.888, 12.081], [8.748, 9.251, 8.273], [8.274, 3.358, 5.28], [9.363, 3.619, 7.719], [5.638, 2.512, 8.286], [3.703, 2.684, 11.96], [6.017, 10.152, 11.385], [4.219, 5.638, 12.716], [0.673, 4.426, 11.114], [4.597, 10.316, 5.721], [0.81, 0.624, 8.153], [6.348, 6.304, 9.027], [2.296, 1.962, 11.518], [3.106, 8.94, 11.122], [2.168, 0.381, 9.043], [7.698, 5.417, 9.022], [6.683, 9.085, 12.397], [1.808, 5.126, 10.158], [0.382, 7.758, 18.953], [8.902, 3.346, 19.223], [7.351, 8.817, 21.037], [2.009, 0.826, 24.287], [1.887, 10.333, 20.524], [1.902, 4.0, 18.791], [3.758, 7.225, 24.719], [3.758, 10.032, 24.66], [7.256, 10.034, 24.668], [7.259, 1.975, 24.718], [3.758, 4.782, 24.665], [5.806, 8.76, 18.923], [7.147, 3.567, 21.066], [3.925, 5.941, 19.908], [8.998, 4.829, 22.711], [0.288, 8.957, 21.061], [9.007, 7.55, 22.904], [9.007, 0.828, 24.29], [5.506, 10.077, 22.706], [10.499, 1.06, 20.588], [2.265, 6.77, 17.534], [5.679, 10.103, 20.493], [7.801, 7.832, 17.206], [2.008, 6.077, 24.292], [5.008, 6.49, 17.397], [0.871, 9.516, 14.602], [8.997, 10.078, 22.706], [5.301, 1.128, 19.401], [7.256, 4.784, 24.673], [5.507, 4.828, 22.711], [5.509, 0.827, 24.291], [9.16, 9.058, 19.06], [5.42, 4.8, 20.541], [1.458, 6.68, 20.198], [3.758, 1.973, 24.718], [0.259, 3.413, 23.192], [2.569, 5.325, 13.739], [2.179, 4.916, 20.552], [2.006, 4.824, 22.709], [7.04, 6.045, 20.296], [3.76, 8.662, 23.189], [2.009, 2.298, 22.9], [5.508, 7.55, 22.906], [2.005, 10.073, 22.705], [2.034, 8.195, 16.065], [8.823, 4.814, 20.521], [0.256, 10.032, 24.657], [0.259, 7.225, 24.718], [1.836, 9.197, 18.894], [7.462, 0.867, 20.598], [0.259, 8.662, 23.188], [0.29, 3.882, 20.952], [7.258, 3.418, 23.195], [9.075, 10.198, 20.685], [7.26, 7.226, 24.72], [3.759, 3.414, 23.191], [9.345, 6.418, 19.404], [6.915, 2.338, 19.276], [0.26, 1.973, 24.717], [9.007, 6.079, 24.295], [5.51, 2.3, 22.906], [4.116, 2.282, 16.977], [7.621, 7.682, 19.173], [5.509, 6.078, 24.296], [9.008, 2.302, 22.904], [0.257, 4.783, 24.663], [3.763, 9.301, 20.876], [0.49, 2.541, 19.236], [3.772, 3.688, 21.155], [2.008, 7.547, 22.902], [8.927, 0.278, 16.183], [7.258, 8.667, 23.192], [3.634, 4.845, 17.361], [6.501, 2.097, 14.78], [3.2, 1.629, 16.675], [10.053, 1.515, 17.638], [6.275, 4.211, 15.702], [5.629, 3.836, 18.83], [8.937, 1.087, 17.161], [7.794, 1.453, 17.637], [9.887, 3.734, 15.005], [3.768, 8.933, 16.629], [5.796, 8.122, 16.433], [10.298, 4.74, 17.05], [2.148, 1.441, 19.478], [10.092, 4.231, 16.03], [2.21, 7.005, 14.568], [0.167, 8.065, 16.909], [2.289, 1.005, 16.354], [7.205, 8.108, 14.675], [9.189, 8.74, 15.587], [2.974, 4.371, 15.352], [3.68, 7.863, 18.862], [6.393, 3.154, 15.232]]}, "structure_after_r2SCAN": {"cell_angstrom": [10.5, 10.5, 30.0], "elements": "O Si O O O O O O O O O O O Si Si Si O O Si Si O O O O Si Si O Si Si O Si O Si O O O O Si O Si Si O O O Si O O O O O Si O O O O O O O Si O Si O Si O O Si Si Si Si O O O Hf O O Hf Hf O O O O O O O O O O O O Hf O O O Hf O Hf O O O O O O Hf O Hf O O Hf Hf Hf O O Hf O O O Hf Hf O O O O Hf O Hf Hf O Hf O Hf O Hf O O Hf Hf O O O Hf O O O Hf Gd O C O O O C O O O Gd O O C O O O O Gd O Gd C", "tags": "0110011100010000110011011111000110010011100000101001011000011110001100111112112222211121222111121121222111221121222211221121212211222112221112121111111111111111111111", "positions_angstrom": [[9.02, 7.674, 6.161], [7.424, 7.825, 13.087], [3.175, 7.415, 10.753], [6.569, 7.898, 8.771], [5.704, 0.952, 7.813], [2.547, 9.055, 12.615], [6.8, 6.394, 12.72], [2.605, 1.624, 9.941], [7.184, 9.766, 6.223], [5.627, 4.313, 5.595], [6.888, 3.154, 7.48], [1.06, 3.011, 11.422], [9.786, 10.264, 6.121], [10.114, 6.482, 6.499], [3.222, 9.884, 6.441], [6.782, 3.162, 5.852], [9.083, 7.736, 12.901], [1.844, 0.962, 12.582], [4.653, 4.762, 6.861], [9.652, 3.538, 6.136], [5.627, 6.003, 10.446], [0.533, 7.358, 10.733], [3.261, 10.345, 7.993], [5.612, 2.632, 9.873], [5.645, 5.506, 11.997], [1.897, 6.767, 9.992], [2.044, 9.662, 10.11], [9.882, 8.204, 11.514], [9.175, 4.836, 8.758], [6.327, 1.685, 5.361], [5.993, 0.391, 6.289], [6.972, 10.197, 10.024], [1.27, 9.998, 12.988], [0.166, 2.249, 5.994], [3.303, 5.57, 6.436], [0.849, 5.249, 12.627], [5.41, 5.811, 7.827], [2.508, 6.942, 6.853], [4.548, 9.722, 10.991], [5.351, 2.598, 11.474], [7.696, 8.894, 9.406], [2.224, 7.022, 8.446], [3.272, 8.268, 6.361], [9.987, 6.098, 8.091], [8.67, 9.215, 6.652], [1.891, 0.118, 5.82], [8.605, 8.188, 10.528], [4.352, 3.371, 7.697], [5.986, 1.181, 11.98], [10.084, 5.055, 5.689], [0.534, 0.724, 6.524], [9.805, 4.55, 10.25], [1.067, 7.062, 6.142], [0.007, 9.626, 11.997], [6.06, 3.916, 12.081], [8.748, 9.251, 8.273], [8.274, 3.358, 5.28], [9.363, 3.619, 7.719], [5.638, 2.512, 8.286], [3.775, 2.664, 11.916], [6.051, 10.186, 11.356], [4.24, 5.672, 12.746], [0.668, 4.545, 11.172], [4.597, 10.316, 5.721], [0.81, 0.624, 8.153], [6.348, 6.304, 9.027], [2.327, 2.051, 11.492], [3.134, 8.979, 11.116], [2.168, 0.381, 9.043], [7.698, 5.417, 9.022], [6.701, 9.068, 12.314], [1.834, 5.177, 10.207], [0.474, 8.235, 18.851], [8.975, 3.918, 19.057], [7.432, 9.373, 20.913], [2.082, 1.424, 24.15], [1.932, 10.898, 20.393], [1.828, 4.568, 18.67], [3.831, 7.823, 24.582], [3.831, 10.63, 24.523], [7.33, 10.632, 24.53], [7.332, 2.573, 24.581], [3.831, 5.38, 24.528], [5.856, 9.236, 18.845], [7.216, 4.093, 20.917], [3.975, 6.37, 19.7], [9.071, 5.427, 22.574], [0.354, 9.524, 20.965], [9.08, 8.148, 22.766], [9.08, 1.426, 24.153], [5.58, 10.675, 22.569], [10.551, 1.6, 20.457], [2.147, 7.28, 17.564], [5.753, 10.644, 20.343], [7.775, 8.351, 17.141], [2.081, 6.675, 24.155], [4.914, 6.933, 17.185], [0.847, 9.713, 14.513], [9.07, 10.676, 22.568], [5.408, 1.634, 19.21], [7.329, 5.383, 24.536], [5.58, 5.427, 22.573], [5.582, 1.425, 24.154], [9.243, 9.55, 18.948], [5.486, 5.302, 20.393], [1.597, 7.247, 20.158], [3.831, 2.571, 24.58], [0.332, 4.011, 23.054], [2.544, 5.604, 13.745], [2.225, 5.448, 20.438], [2.079, 5.422, 22.572], [7.095, 6.558, 20.152], [3.833, 9.26, 23.052], [2.082, 2.896, 22.763], [5.581, 8.148, 22.769], [2.078, 10.671, 22.567], [2.022, 8.584, 16.005], [8.88, 5.342, 20.394], [0.329, 10.63, 24.52], [0.332, 7.823, 24.58], [1.843, 9.738, 18.806], [7.562, 1.392, 20.386], [0.332, 9.26, 23.05], [0.335, 4.419, 20.84], [7.331, 4.016, 23.057], [9.157, 10.714, 20.551], [7.333, 7.824, 24.583], [3.832, 4.012, 23.054], [9.427, 6.936, 19.317], [7.002, 2.865, 19.107], [0.333, 2.571, 24.579], [9.08, 6.677, 24.158], [5.584, 2.898, 22.768], [3.901, 2.621, 17.008], [7.696, 8.214, 19.096], [5.582, 6.676, 24.158], [9.081, 2.9, 22.766], [0.33, 5.381, 24.526], [3.827, 9.892, 20.753], [0.506, 3.065, 19.111], [3.831, 4.237, 21.029], [2.081, 8.145, 22.765], [8.985, 0.784, 16.035], [7.331, 9.265, 23.054], [3.604, 5.226, 17.287], [5.926, 1.993, 14.788], [3.006, 1.984, 16.594], [10.106, 2.018, 17.514], [6.006, 4.194, 15.57], [5.688, 4.33, 18.69], [8.994, 1.622, 16.995], [7.845, 2.054, 17.423], [8.998, 3.632, 14.181], [3.698, 9.399, 16.585], [5.753, 8.581, 16.302], [9.78, 5.072, 15.855], [2.175, 1.986, 19.306], [9.395, 4.348, 15.014], [2.412, 7.282, 14.643], [0.151, 8.527, 16.834], [2.129, 1.363, 16.157], [7.234, 8.233, 14.617], [9.151, 9.165, 15.53], [2.862, 4.58, 15.295], [3.694, 8.373, 18.805], [5.971, 3.092, 15.176]]}, "run_times": ["melt and quench of 2 cells with the learned potential PET-MAD, 64 runs (166 atoms): 3,452 to 7,091 s each on 4 vCPUs (AMD EPYC).", "r²SCAN relaxation in VASP, 126 runs (166 atoms): 1,033 to 8,499 s each on 16 vCPUs (AMD EPYC, Intel Xeon).", "HSE06 single point in VASP, 4 runs (166 atoms): 1,476 to 3,916 s each on 16 vCPUs (AMD EPYC)."]}